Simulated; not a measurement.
{"formula": "LuScS2Br2", "space_group": "Pmm2", "property": "spin–orbit splittings at the band edges", "method": {"name": "r²SCAN with spin–orbit coupling", "program": "dft", "known_error": "In our tests on 11 semiconductors with no atom heavier than tellurium, r²SCAN's split-off energies were typically 5% under the measured ones (in Carrier and Wei, arXiv:cond-mat/0403409), while its gaps are usually too narrow, and its spin splittings have had only one test against measurement (Sakano et al., arXiv:1205.3005)."}, "notes": ["The bands, and so the gap, were made self-consistent with spin–orbit coupling, with no atom moved.", "Coordinates of k are in the reciprocal axes of the conventional cell.", "The remaining notes are on the crystal's structure and ground state.", "The gap in r²SCAN+rVV10 is typically 20 to 30% too narrow, by our tests."], "values": {"r²SCAN_gap_without_the_coupling_eV": 2.49, "r²SCAN_gap_with_the_coupling_eV": 2.41, "valence_top_at": "Γ", "conduction_bottom_at": "near k = (0.5, 0.06, 0)", "valence_split_off_energy_eV": 0.23, "valence_spin_splitting_meV": 0, "valence_spin_splitting_coefficient_α_eV_Å": "under 0.05", "conduction_spin_splitting_meV": 8, "conduction_spin_splitting_coefficient_α_eV_Å": 0.05}, "structure": {"cell": {"a": 3.84, "b": 5.181, "c": 7.977}, "sites": [["Lu", "1a", 0, 0, 0], ["Sc", "1d", 0.5, 0.5, 0.2643], ["S", "1b", 0, 0.5, 0.0465], ["S", "1c", 0.5, 0, 0.2309], ["Br", "1b", 0, 0.5, 0.4954], ["Br", "1c", 0.5, 0, 0.7559]], "relaxed_in": "r²SCAN+rVV10", "starting_structure": "a calculated one from the Open Quantum Materials Database"}, "ground_state": {"method": "r²SCAN+rVV10", "program": "dft", "energy_above_hull_meV_per_atom": 8, "magnetic_order": "none"}, "notes_on_the_results": {"notes": ["Without the coupling, the valence edge at Γ has three levels within 281 meV. With it, the second pair of levels there lies 101 meV lower than the first, and the third 392 meV lower. That fits one threefold level which the crystal field has split, with a split-off energy of 232 meV, though the levels' orbitals weren't examined.", "Without the coupling, the conduction edge isn't a threefold level that lies clear of the other bands, so it gets no split-off energy.", "Spins at the valence edge: the band's two branches lie within 1 meV of each other. Near Γ they have no splitting that is linear in k, or one with a coefficient under 0.05 eV Å. The fit gives about 0.023, which is too small to be resolved here.", "Spins at the conduction edge: the band's two branches lie 7.6 meV apart. The edge lies 0.076 Å⁻¹ from the zone-boundary point k = (0.5, 0, 0), where time reversal makes them meet, and 5.7 meV lower than the band there. Near that point they part by 2αk, with a linear coefficient α of 0.05 eV Å along [0 1 0] and next to nothing across it. The spins keep mostly to one axis, along [1 0 0]. Their component along it makes up 95% of their squared length, with each direction of k weighted by its splitting squared. Rashba's pattern makes up 71% of the spins' squared length, with the same weights."]}, "run_times": {"this_property": ["r²SCAN single point, 2 runs (6 atoms): 9 s (60 k-points) and 17 s (240 k-points) on 4 vCPUs (Intel Xeon).", "r²SCAN single point with band energies, 2 runs (6 atoms, 60 k-points): 8 s (bands at 8 k-points) and 15 s (bands at 88 k-points) on 4 vCPUs (Intel Xeon).", "r²SCAN+SOC single point with band energies (6 atoms, 60 k-points, with a search for the band edges over many further k-points): 13 s on 16 vCPUs (Intel Xeon).", "Together these used 6.7 vCPU-minutes."]}}